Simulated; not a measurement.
{"formula": "Ca2SiS4", "space_group": "P2_1/m", "property": "band gap", "method": {"name": "HSE06, without phonons or spin–orbit coupling, but for the values that name the coupling", "program": "dft", "known_error": "In our tests on 150 semiconductors to which it gave 1 to 4 eV, HSE06 missed the measured gap by 0.3 eV on average, and was up to about 1 eV too narrow in ionic ones."}, "notes": ["Coordinates of k are in the reciprocal axes of the conventional cell."], "caution": "The crystal's structure or ground state is in some doubt; see the notes after the results.", "structure": {"cell": {"a": 6.439, "b": 6.598, "c": 7.707, "beta": 107.58}, "sites": [["Ca", "2e", 0.2193, 0.25, 0.0523], ["Ca", "2e", 0.2545, 0.25, 0.5642], ["Si", "2e", 0.7631, 0.25, 0.1949], ["S", "2e", 0.5711, 0.25, 0.3737], ["S", "2e", 0.5851, 0.25, 0.917], ["S", "4f", 0.0145, 0.5029, 0.7451]], "relaxed_in": "r²SCAN", "starting_structure": "a calculated one from the Alexandria database"}, "values": {"band_gap_eV": 3.54, "gap_type": "indirect", "valence_top_at": "Γ", "conduction_bottom_at": "zone-boundary point k = (0.5, 0, 0)", "least_direct_gap_eV": 3.85, "least_direct_gap_at": "zone-boundary point k = (0.5, 0, 0)", "band_gap_with_spin_orbit_eV": 3.54}, "ground_state": {"method": "r²SCAN", "program": "dft", "energy_above_hull_meV_per_atom": 49, "band_gap_eV": 2.89, "magnetic_order": "none"}, "notes_on_the_results": {"notes": ["Spin–orbit coupling doesn't change the gap in r²SCAN on this structure, and so is taken not to change HSE06's.", "The remaining notes are on the crystal's structure and ground state.", "The crystal lies 49 meV per atom above another structure of this formula, one from the Materials Project in space group Pnma."]}, "run_times": {"this_property": ["HSE06 single point with band energies (14 atoms, 30 k-points, bands at 4 k-points): 10 s on 16 vCPUs (Intel Xeon).", "r²SCAN+SOC single point with band energies (14 atoms, 30 k-points, with a search for the band edges over many further k-points): 17 s on 16 vCPUs (Intel Xeon).", "Together these used 7.2 vCPU-minutes.", "Of these, the runs added for a study of the band edges with spin–orbit coupling (methods run: r²SCAN+SOC) used 4.5 vCPU-minutes.", "A calculation may also rest on runs that weren't added for it."]}}